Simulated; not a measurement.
{"formula": "CaY3Cu4", "space_group": "R-3m", "property": "plasma frequency and Fermi velocity", "method": {"name": "r²SCAN", "program": "The DFT code and BoltzTraP2 26.3.1", "known_error": "In our tests on 28 metals, its plasma frequencies missed the measured ones by 13% in the median and were mostly too high, most of all in the magnets Fe and FeSn, at 1.7 and 2.6 times the measured."}, "notes": ["BoltzTraP2 interpolated the bands from 968 irreducible k-points. The sums over the Fermi surface are at 300 K, without spin–orbit coupling. The plasma frequency is Drude's, unscreened. All electrons are taken to have one mean free path λ, which isn't calculated. Correlations that make electrons heavier are left out."], "values": {"plasma_frequency_eV": 4.74, "rms_fermi_velocity_1e5_m_per_s": 5.5, "resistivity_times_mean_free_path_1e-16_ohm_m2": 12.5, "lowest_plasma_frequency_eV": 4.49, "highest_plasma_frequency_eV": 4.86, "resistivity_times_mean_free_path_along_best_axis_1e-16_ohm_m2": 11.9, "resistivity_times_mean_free_path_along_worst_axis_1e-16_ohm_m2": 13.8}, "structure": {"cell": {"a": 4.903, "c": 24.126}, "sites": [["Ca", "3a", 0, 0, 0], ["Y", "3b", 0, 0, 0.5], ["Y", "6c", 0, 0, 0.2514], ["Cu", "6c", 0, 0, 0.129], ["Cu", "6c", 0, 0, 0.3784]], "relaxed_in": "r²SCAN", "starting_structure": "a calculated one from the Alexandria database"}, "ground_state": {"method": "r²SCAN", "program": "dft", "energy_above_hull_meV_per_atom": 51, "magnetic_order": "none"}, "notes_on_the_results": {"notes": ["The plasma frequency is 4.86 eV in the ab plane and 4.49 along c, with a root mean square of 4.74. On their own k-mesh, these sums have 0.59 states per eV and atom at the Fermi level.", "The resistivity times λ is 11.9 × 10⁻¹⁶ Ω m² in the ab plane and 13.8 along c, with a harmonic mean of 12.5."]}, "run_times": {"this_property": ["r²SCAN single point with band energies, 2 runs (8 atoms, 256 k-points): 16 s (bands at 58 k-points) and 20 s (bands at 132 k-points) on 4 vCPUs (AMD EPYC).", "r²SCAN single point with band energies, 5 runs (8 atoms, 256 k-points): from 10 s (bands at 320 k-points) to 20 s (bands at 968 k-points) on 16 vCPUs (AMD EPYC), summing to 65 s.", "BoltzTraP2, band interpolation and Boltzmann transport, 4 runs (8 atoms, 5 bands): from 4 s (58 irreducible k-points) to 9 s (968 irreducible k-points) on 4 vCPUs (Intel Xeon), summing to 23 s.", "Together these used 21 vCPU-minutes."]}}